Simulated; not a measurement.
{"subject": "A step of wet etching: the P–O bond of PO(OH)₂–OSi(OH)₃, attacked in water by HF with H₃O⁺, with 3 further water molecules", "context": "The cluster is a free molecule that stands for one site of phosphosilicate glass, with no lattice to hold it. The etchant is met in acidified HF. Clusters and etchants are crossed systematically, so this needn't be a workable etch, and one step's rate isn't a film's etch rate.", "cluster_smiles": "O=[P:1](O)(O)[O:2][Si](O)(O)O", "etchant_smiles": "[FH:3].[OH3+]", "numbered_atoms": "1 is the centre, 2 leaves it, and 3 or an atom like it attacks. Protons on N, O, S and halogens are free to move, so the names are of the starting forms.", "total_charge": 1, "method": {"search": "A learned potential (OrbMol-v2), with a correction for the solvent that we fitted to DFT, searched at random for the complexes, intermediates and saddles, with protons passing directly or by way of the other molecules. It kept only paths on which the named etchant breaks the named bond, though a water may bind the centre too, and which leave the cluster's other bonds whole. So an attack by another of the molecules, on another bond or on a capping group may be faster. Most of that search ran on a quicker network that we taught to copy the potential, which then refined the lowest. All structures are closed shells, so no path by way of radicals, or of the solid's own electrons and holes, was searched.", "structures_and_vibrations": "B3LYP-D4 in PySCF, in a C-PCM continuum of water with SMD's radii (but at least 2 Å for metals), then converged the lowest candidates, followed each saddle downhill to both its ends by relaxations in short steps, and gave the vibrations, by differences of its forces. Its basis is def2-SVP on H to F, and def2-TZVP on heavier atoms without the main groups' f functions, with diffuse functions on N, chalcogens and halogens. Every structure, vibration and energy here is from DFT or beyond. ", "energies": "Final energies are single points by PySCF, in the def2-TZVPD basis with density fitting, in SMD's continuum of water at 25 °C, with SMD18's radii for Br and I and at least 2 Å for each metal. Elements past Kr have def2's scalar-relativistic core potentials, and there is no other relativity, no spin–orbit coupling and no counterpoise correction. The second continuum is C-PCM, with 1.2 times the van der Waals radii (1.32 Å for H, and at least 2.4 Å for metals) and no surface tensions. The values in a vacuum are on the same structures. There most ions with two or more negative charges don't bind their last electrons, which only the basis holds in. CCSD(T) is a composite estimate of its basis limit in a vacuum, with ωB97M-V's solvation energy added: Hartree–Fock in quadruple zeta, MP2's correlation extrapolated from triple and quadruple zeta (both by PySCF), and Psi4's DLPNO-CCSD(T) less its local MP2 in triple zeta, with its normal cut-offs, but for a tight one on pairs and looser ones on triples. The bases are jun-cc-pV(n+d)Z for H, B to F and Al to Cl, cc-pwCVnZ for the d block, and aug-cc-pwCVnZ less its highest diffuse shell for the heavier p block, with core potentials from Cu on. The d block's outer cores and the heavier p block's d shells are correlated, and other cores are frozen. On 14 small reactions of ours, the local approximation was 0.014 eV (0.6% of their mean size) from canonical CCSD(T) on average, and at most 0.04 eV (3%), and bound every complex a little too weakly. ωB97M-V was repeated in def2-QZVPPD, as a check of the basis. Psi4 repeated ωB97M-V as a second code, with PCMSolver's IEF-PCM on the same spheres, in the median of five tilings. It began from PySCF's orbitals in a small basis, and took from PySCF SMD's surface tensions and any core potentials' integrals.", "charges_and_bond_orders": "Charges, Wiberg's bond orders (both in intrinsic atomic orbitals) and frontier levels are ωB97M-V's in SMD. Atoms are numbered by their lines in that point's own structure, and angles are in degrees.", "free_energies": "A free energy adds to each method's energy the zero-point and thermal terms of a rigid rotor and harmonic oscillator, with Grimme's free-rotor entropy for soft modes, at 1 mol/L. Each state is the lowest arrangement that was found for it, with no symmetry number or entropy of conformers, so values are for one bond. Changes of conformer and of hydrogen bonds, the moves of protons away from an intermediate's centre or within the reactants' and products' complexes, and a metal's uptake of water are all taken to be fast.", "barriers_and_rates": "The barrier is the largest rise in free energy along the path, from the separate reactants, their complex, or any intermediate that is reached before that rise's top. B3LYP-D4, with estimated thermal terms, judges which minima off the path are so reached. But where such a minimum seemed deep enough to raise the barrier, and its way in lay within about 30 kJ/mol of that top, ωB97M-V at 25 °C settles it for all methods. Every method's barrier is along the path that is lowest by ωB97M-V, which needn't be its own lowest. Rates are Eyring's, with no tunnelling or recrossing. The continuum is that of pure water at 25 °C at every temperature, which is a rough stand-in for a hot or concentrated bath, and its own entropy is counted in the energy. Bringing molecules together costs a gas's entropy here, so a barrier from the separate reactants probably grows too fast with temperature, by roughly 15 kJ/mol in 100 K, and these rates give no reliable activation energy."}, "known_errors": "These calculations missed their check against measurements, in every method. On 31 measured rates of molecules in water, ωB97M-V's barriers are 13 kJ/mol (17%) off on average, which is over a hundredfold in rate. It orders 49 of 53 clearly different pairs of molecules' rates rightly, but its differences are about as far off as the measured ones are large. Against 19 etch rates of Si, Ge and their compounds, each taken as one site's barrier, it's 27 kJ/mol (30%) off, and orders only 16 of 21 clear pairs rightly, so it doesn't predict selectivities. Its 22 activation energies are 30 kJ/mol (51%) too low on average. No molecule tested an oxidation, fluoride's attack on Si, or any bond of Si or Ge but Si–O, and nothing tested HfO₂, ZrO₂, a low-k film or any III–V compound but AlN. For 11 hydrolyses on phosphorus, ωB97M-V's barriers are 12 kJ/mol (12%) off on average. In our own tests, three new searches in place of the one, with an earlier and less thorough way of following them up, moved 102 barriers by 4 kJ/mol (6%) on average, 13 of them by over 10, and by at most 26. Converging and vibrating the structures again in a triple-zeta basis on every atom moved 21 smaller cases' barriers by 1.2 kJ/mol (1.4%) on average, and by at most 4. The forces leave out the grid's response. Adding it, on a finer grid, moved 34 structures' free energies by 0.3 kJ/mol on average (0.4% of a typical barrier), and by at most 3.", "separate_reactants": {"about": "The zero of every level is the cluster alone at 1 mol/L, and the etchant together with its waters at 1 mol/L, each in the continuum. That leaves out the coming together of HF and H₃O⁺ from a dilute bath, whose free energy is +21 kJ/mol by ωB97M-V at 1 mol/L, from three waters round each.", "cluster": {"centre": "P2", "centre's_charge": 2.28, "centre's_neighbours": [{"atoms": "P2–O5", "group": "O(Si), which leaves", "length_ang": 1.571, "bond_order": 0.75, "charge": -0.98, "hydrogen_bonds_accepted": 0}, {"atoms": "P2–O1", "group": "OH", "length_ang": 1.581, "bond_order": 0.79, "charge": -0.85, "hydrogen_bonds_accepted": 0, "angle_from_the_leaving_atom": 106}, {"atoms": "P2–O3", "group": "O", "length_ang": 1.468, "bond_order": 1.23, "charge": -1.06, "hydrogen_bonds_accepted": 0, "angle_from_the_leaving_atom": 115}, {"atoms": "P2–O4", "group": "OH", "length_ang": 1.585, "bond_order": 0.77, "charge": -0.85, "hydrogen_bonds_accepted": 0, "angle_from_the_leaving_atom": 101}], "highest_filled_eV": -11.441, "lowest_empty_eV": 0.511}, "etchant_with_its_waters": {"molecules": "HF + H₃O⁺ + 3 H₂O", "highest_filled_eV": -12.274, "imaginary_modes_counted_as_real_per_cm": ["30i"]}}, "mechanism": "associative: the centre takes a new group, and the bond breaks afterwards", "lowest_path_found": [{"point": "the reactants' complex", "molecules": "SiH₅PO₇ + HF + H₃O⁺ + 3 H₂O", "free_energy_at_25_C_kJ_per_mol": {"ωB97M-V": 5.4, "PBE0-D3(BJ)": -1.3, "r²SCAN-D4": 2.0, "LC-ωPBE-D3(BJ)": 9.4, "ωB97M-V in C-PCM": 7.4}, "energy_without_thermal_terms_by_ωB97M-V_kJ_per_mol": -73.2, "centre": "P2", "centre's_charge": 2.31, "centre's_neighbours": [{"atoms": "P2–O5", "group": "O(Si), which leaves", "length_ang": 1.557, "bond_order": 0.78, "charge": -0.97, "hydrogen_bonds_accepted": 0}, {"atoms": "P2–O1", "group": "OH", "length_ang": 1.549, "bond_order": 0.87, "charge": -0.86, "hydrogen_bonds_accepted": 0, "angle_from_the_leaving_atom": 108}, {"atoms": "P2–O3", "group": "O", "length_ang": 1.499, "bond_order": 1.04, "charge": -0.96, "hydrogen_bonds_accepted": 2, "angle_from_the_leaving_atom": 112}, {"atoms": "P2–O4", "group": "OH", "length_ang": 1.565, "bond_order": 0.82, "charge": -0.83, "hydrogen_bonds_accepted": 0, "angle_from_the_leaving_atom": 107}]}, {"point": "saddle 1", "what": "Between the two ends of its descents, P2–F10 forms and H15 moves from F10 to O3.", "unstable_mode_per_cm": "162i", "that_mode_mostly_changes": ["P2–F10"], "free_energy_at_25_C_kJ_per_mol": {"ωB97M-V": 75.8, "PBE0-D3(BJ)": 80.5, "r²SCAN-D4": 76.0, "LC-ωPBE-D3(BJ)": 81.2, "ωB97M-V in C-PCM": 73.8}, "energy_without_thermal_terms_by_ωB97M-V_kJ_per_mol": 0.3, "centre": "P2", "centre's_charge": 2.28, "centre's_neighbours": [{"atoms": "P2–O5", "group": "O(Si), which leaves", "length_ang": 1.567, "bond_order": 0.79, "charge": -0.95, "hydrogen_bonds_accepted": 0}, {"atoms": "P2–O1", "group": "OH", "length_ang": 1.59, "bond_order": 0.78, "charge": -0.87, "hydrogen_bonds_accepted": 0, "angle_from_the_leaving_atom": 102}, {"atoms": "P2–O3", "group": "OH", "length_ang": 1.577, "bond_order": 0.84, "charge": -0.81, "hydrogen_bonds_accepted": 0, "angle_from_the_leaving_atom": 116}, {"atoms": "P2–O4", "group": "OH", "length_ang": 1.571, "bond_order": 0.85, "charge": -0.81, "hydrogen_bonds_accepted": 0, "angle_from_the_leaving_atom": 115}, {"atoms": "P2–F10", "group": "F", "length_ang": 2.015, "bond_order": 0.28, "charge": -0.65, "hydrogen_bonds_accepted": 1, "angle_from_the_leaving_atom": 83}]}, {"point": "intermediate 1", "what": "an adduct", "molecules": "SiH₆PO₇F + H₃O⁺ + 3 H₂O", "free_energy_at_25_C_kJ_per_mol": {"ωB97M-V": 49.0, "PBE0-D3(BJ)": 53.0, "r²SCAN-D4": 50.6, "LC-ωPBE-D3(BJ)": 53.5, "ωB97M-V in C-PCM": 47.0}, "energy_without_thermal_terms_by_ωB97M-V_kJ_per_mol": -32.7, "centre": "P2", "centre's_charge": 2.28, "centre's_neighbours": [{"atoms": "P2–O5", "group": "O(Si), which leaves", "length_ang": 1.638, "bond_order": 0.64, "charge": -1.0, "hydrogen_bonds_accepted": 0}, {"atoms": "P2–O1", "group": "OH", "length_ang": 1.577, "bond_order": 0.84, "charge": -0.85, "hydrogen_bonds_accepted": 0, "angle_from_the_leaving_atom": 94}, {"atoms": "P2–O3", "group": "OH", "length_ang": 1.61, "bond_order": 0.77, "charge": -0.81, "hydrogen_bonds_accepted": 1, "angle_from_the_leaving_atom": 90}, {"atoms": "P2–O4", "group": "OH", "length_ang": 1.6, "bond_order": 0.8, "charge": -0.82, "hydrogen_bonds_accepted": 0, "angle_from_the_leaving_atom": 91}, {"atoms": "P2–F10", "group": "F", "length_ang": 1.71, "bond_order": 0.49, "charge": -0.61, "hydrogen_bonds_accepted": 0, "angle_from_the_leaving_atom": 178}]}, {"point": "saddle 2", "what": "Between the two ends of its descents, H26 moves from O1 to O13.", "unstable_mode_per_cm": "483i", "that_mode_mostly_changes": ["O1–H26", "O13–H26"], "free_energy_at_25_C_kJ_per_mol": {"ωB97M-V": 81.9, "PBE0-D3(BJ)": 80.3, "r²SCAN-D4": 75.3, "LC-ωPBE-D3(BJ)": 83.4, "ωB97M-V in C-PCM": 89.0}, "energy_without_thermal_terms_by_ωB97M-V_kJ_per_mol": 7.7, "centre": "P2", "centre's_charge": 2.27, "centre's_neighbours": [{"atoms": "P2–O5", "group": "O(Si), which leaves", "length_ang": 1.655, "bond_order": 0.63, "charge": -1.0, "hydrogen_bonds_accepted": 0}, {"atoms": "P2–O1", "group": "O", "length_ang": 1.557, "bond_order": 0.87, "charge": -0.91, "hydrogen_bonds_accepted": 2, "angle_from_the_leaving_atom": 96}, {"atoms": "P2–O3", "group": "OH", "length_ang": 1.602, "bond_order": 0.8, "charge": -0.83, "hydrogen_bonds_accepted": 0, "angle_from_the_leaving_atom": 90}, {"atoms": "P2–O4", "group": "OH", "length_ang": 1.603, "bond_order": 0.79, "charge": -0.82, "hydrogen_bonds_accepted": 0, "angle_from_the_leaving_atom": 91}, {"atoms": "P2–F10", "group": "F", "length_ang": 1.755, "bond_order": 0.46, "charge": -0.63, "hydrogen_bonds_accepted": 0, "angle_from_the_leaving_atom": 175}], "other_changing_bonds": [{"atoms": "O1–H26", "length_ang": 1.238, "bond_order": 0.39}, {"atoms": "O13–H26", "length_ang": 1.176, "bond_order": 0.45}]}, {"point": "intermediate 2", "what": "an adduct", "molecules": "SiH₅PO₇F⁻ + 2 H₃O⁺ + 2 H₂O", "free_energy_at_25_C_kJ_per_mol": {"ωB97M-V": 80.5, "PBE0-D3(BJ)": 80.8, "r²SCAN-D4": 75.5, "LC-ωPBE-D3(BJ)": 82.6, "ωB97M-V in C-PCM": 92.6}, "energy_without_thermal_terms_by_ωB97M-V_kJ_per_mol": 2.2, "centre": "P2", "centre's_charge": 2.25, "centre's_neighbours": [{"atoms": "P2–O5", "group": "O(Si), which leaves", "length_ang": 1.763, "bond_order": 0.52, "charge": -0.99, "hydrogen_bonds_accepted": 1}, {"atoms": "P2–O1", "group": "OH", "length_ang": 1.608, "bond_order": 0.77, "charge": -0.82, "hydrogen_bonds_accepted": 0, "angle_from_the_leaving_atom": 88}, {"atoms": "P2–O3", "group": "O", "length_ang": 1.529, "bond_order": 0.97, "charge": -0.97, "hydrogen_bonds_accepted": 2, "angle_from_the_leaving_atom": 95}, {"atoms": "P2–O4", "group": "OH", "length_ang": 1.604, "bond_order": 0.79, "charge": -0.83, "hydrogen_bonds_accepted": 0, "angle_from_the_leaving_atom": 89}, {"atoms": "P2–F10", "group": "F", "length_ang": 1.691, "bond_order": 0.5, "charge": -0.61, "hydrogen_bonds_accepted": 0, "angle_from_the_leaving_atom": 172}]}, {"point": "saddle 3", "what": "Between the two ends of its descents, P2–O5 breaks and H28 moves from O14 to O5.", "unstable_mode_per_cm": "206i", "that_mode_mostly_changes": ["P2–O5", "O5–H28"], "free_energy_at_25_C_kJ_per_mol": {"ωB97M-V": 93.6, "PBE0-D3(BJ)": 94.4, "r²SCAN-D4": 87.0, "LC-ωPBE-D3(BJ)": 101.1, "ωB97M-V in C-PCM": 99.7}, "energy_without_thermal_terms_by_ωB97M-V_kJ_per_mol": 20.6, "centre": "P2", "centre's_charge": 2.29, "centre's_neighbours": [{"atoms": "P2–O5", "group": "O(Si), which leaves", "length_ang": 2.17, "bond_order": 0.23, "charge": -1.01, "hydrogen_bonds_accepted": 1}, {"atoms": "P2–O1", "group": "OH", "length_ang": 1.584, "bond_order": 0.8, "charge": -0.81, "hydrogen_bonds_accepted": 0, "angle_from_the_leaving_atom": 82}, {"atoms": "P2–O3", "group": "O", "length_ang": 1.495, "bond_order": 1.09, "charge": -0.97, "hydrogen_bonds_accepted": 2, "angle_from_the_leaving_atom": 88}, {"atoms": "P2–O4", "group": "OH", "length_ang": 1.579, "bond_order": 0.83, "charge": -0.82, "hydrogen_bonds_accepted": 0, "angle_from_the_leaving_atom": 80}, {"atoms": "P2–F10", "group": "F", "length_ang": 1.614, "bond_order": 0.58, "charge": -0.56, "hydrogen_bonds_accepted": 0, "angle_from_the_leaving_atom": 170}], "other_changing_bonds": [{"atoms": "O5–H28", "length_ang": 1.383, "bond_order": 0.28}, {"atoms": "O14–H28", "length_ang": 1.087, "bond_order": 0.56}]}, {"point": "the products' complex", "molecules": "HPO₃F⁻ + SiH₄O₄ + 2 H₃O⁺ + 2 H₂O", "free_energy_at_25_C_kJ_per_mol": {"ωB97M-V": 3.8, "PBE0-D3(BJ)": -5.5, "r²SCAN-D4": -6.2, "LC-ωPBE-D3(BJ)": 6.8, "ωB97M-V in C-PCM": 12.7}, "energy_without_thermal_terms_by_ωB97M-V_kJ_per_mol": -74.9, "centre": "P2", "centre's_charge": 2.3, "centre's_neighbours": [{"atoms": "P2–O5", "group": "OH(Si), which leaves", "length_ang": 3.708, "bond_order": 0, "charge": -0.93, "hydrogen_bonds_accepted": 0}, {"atoms": "P2–O1", "group": "OH", "length_ang": 1.57, "bond_order": 0.81, "charge": -0.87, "hydrogen_bonds_accepted": 0}, {"atoms": "P2–O3", "group": "O", "length_ang": 1.494, "bond_order": 1.09, "charge": -1.02, "hydrogen_bonds_accepted": 1}, {"atoms": "P2–O4", "group": "O", "length_ang": 1.51, "bond_order": 1.01, "charge": -0.98, "hydrogen_bonds_accepted": 2}, {"atoms": "P2–F10", "group": "F", "length_ang": 1.579, "bond_order": 0.62, "charge": -0.54, "hydrogen_bonds_accepted": 0}]}], "barrier": {"at_25_C_kJ_per_mol": {"ωB97M-V": 93.6, "PBE0-D3(BJ)": 95.8, "r²SCAN-D4": 87.0, "LC-ωPBE-D3(BJ)": 101.1, "ωB97M-V in C-PCM": 99.7}, "range_over_the_methods_kJ_per_mol": 14.1, "that_range_as_percent_of_ωB97M-V's_barrier": 15, "by_ωB97M-V_it_runs": "from the separate reactants to saddle 3", "its_parts_by_ωB97M-V_kJ_per_mol": {"energy_in_a_vacuum": -59.8, "the_continuum": 80.3, "zero_point_energy": 14.7, "thermal_enthalpy": -2.0, "minus_T_times_entropy": 60.3}, "the_same_rise_by_the_structures'_B3LYP-D4_kJ_per_mol": 99.8, "the_same_rise_in_repeats_kJ_per_mol": {"ωB97M-V/def2-QZVPPD": 95.1, "ωB97M-V by Psi4": 93.5}}, "rates": [{"celsius": 25, "barrier_by_ωB97M-V_kJ_per_mol": 93.6, "log10_of_the_rate_per_second_with_1_mol_per_L_of_etchant_with_its_parts_together": {"ωB97M-V": -3.6, "PBE0-D3(BJ)": -4.0, "r²SCAN-D4": -2.5, "LC-ωPBE-D3(BJ)": -4.9, "ωB97M-V in C-PCM": -4.7}}, {"celsius": 80, "barrier_by_ωB97M-V_kJ_per_mol": 104.9, "log10_of_the_rate_per_second_with_1_mol_per_L_of_etchant_with_its_parts_together": {"ωB97M-V": -2.6, "PBE0-D3(BJ)": -2.8, "r²SCAN-D4": -1.7, "LC-ωPBE-D3(BJ)": -3.8, "ωB97M-V in C-PCM": -3.5}}], "another_path": {"mechanism": "associative: the centre takes a new group, and the bond breaks afterwards", "points": ["the reactants' complex", "saddle 1", "intermediate 1", {"point": "saddle 4", "what": "Between the two ends of its descents, P2–O5 breaks, H15 moves from O3 to O11 and H28 moves from O14 to O5.", "unstable_mode_per_cm": "130i", "that_mode_mostly_changes": ["P2–O5", "O3–H15", "O5–H28"], "free_energy_at_25_C_kJ_per_mol": {"ωB97M-V": 98.8, "PBE0-D3(BJ)": 95.8, "r²SCAN-D4": 90.1, "LC-ωPBE-D3(BJ)": 102.9, "ωB97M-V in C-PCM": 104.2}, "energy_without_thermal_terms_by_ωB97M-V_kJ_per_mol": 21.8, "centre": "P2", "centre's_charge": 2.27, "centre's_neighbours": [{"atoms": "P2–O5", "group": "O(Si), which leaves", "length_ang": 1.996, "bond_order": 0.34, "charge": -1.02, "hydrogen_bonds_accepted": 1}, {"atoms": "P2–O1", "group": "OH", "length_ang": 1.58, "bond_order": 0.82, "charge": -0.84, "hydrogen_bonds_accepted": 0, "angle_from_the_leaving_atom": 90}, {"atoms": "P2–O3", "group": "O", "length_ang": 1.51, "bond_order": 1.04, "charge": -0.98, "hydrogen_bonds_accepted": 1, "angle_from_the_leaving_atom": 90}, {"atoms": "P2–O4", "group": "OH", "length_ang": 1.594, "bond_order": 0.8, "charge": -0.83, "hydrogen_bonds_accepted": 0, "angle_from_the_leaving_atom": 84}, {"atoms": "P2–F10", "group": "F", "length_ang": 1.637, "bond_order": 0.54, "charge": -0.59, "hydrogen_bonds_accepted": 0, "angle_from_the_leaving_atom": 173}], "other_changing_bonds": [{"atoms": "O3–H15", "length_ang": 1.348, "bond_order": 0.29}, {"atoms": "O5–H28", "length_ang": 1.571, "bond_order": 0.17}, {"atoms": "O11–H15", "length_ang": 1.096, "bond_order": 0.54}, {"atoms": "O14–H28", "length_ang": 1.024, "bond_order": 0.66}]}, "the products' complex"], "barrier_at_25_C_kJ_per_mol": {"ωB97M-V": 98.8, "PBE0-D3(BJ)": 97.1, "r²SCAN-D4": 90.1, "LC-ωPBE-D3(BJ)": 102.9, "ωB97M-V in C-PCM": 104.2}}, "net_reaction": {"about": "That bond's reaction with the neutral reagent, between separate molecules in the continuum with no explicit water, each at 1 mol/L but for water, which is pure. Against eight measured equilibria, ωB97M-V's net reactions are 28 kJ/mol (109%) too favourable for the four in which HF replaces a borate's OH, and 6 (47%) off on average for the rest. Against the NBS tables (Wagman et al., J. Phys. Chem. Ref. Data 11, Suppl. 2, 1982), ωB97M-V in SMD hydrates a lone HF 14 kJ/mol (43%) too weakly, and a water 4 kJ/mol (16%) too strongly, which by itself makes the side with HF too high.", "smiles": "F + O=P(O)(O)O[Si](O)(O)O >> O=P(O)(O)F + O[Si](O)(O)O", "free_energy_at_25_C_kJ_per_mol": {"ωB97M-V": -16.0, "PBE0-D3(BJ)": -13.6, "r²SCAN-D4": -19.7, "LC-ωPBE-D3(BJ)": -12.0, "CCSD(T)": -13.4, "ωB97M-V in C-PCM": -10.0}, "energy_without_thermal_terms_by_ωB97M-V_kJ_per_mol": -3.5}, "starts_in_the_search": 9431, "series": ["PO(OH)₂ bound to a bridge, in which what changes is the group that leaves", "PO(OH)₂–OSi(OH)₃ with each etchant"], "structures_ang": {"the separate cluster": ["O -0.582 2.115 -0.240", "P 0.172 1.199 -1.285", "O 1.062 1.993 -2.139", "O -0.923 0.339 -2.044", "O 0.894 0.078 -0.455", "Si 0.481 -0.945 0.788", "O 0.092 -2.417 0.239", "O -0.746 -0.121 1.479", "O 1.769 -1.212 1.728", "H -0.997 1.615 0.496", "H -1.496 0.835 -2.657", "H -0.673 -2.530 -0.346", "H -1.244 -0.471 2.234", "H 2.190 -0.479 2.203"], "the reactants' complex": ["O -1.276 -0.003 -2.369", "P -1.772 0.785 -1.131", "O -2.271 -0.079 -0.012", "O -2.945 1.693 -1.631", "O -0.626 1.736 -0.676", "Si 0.593 2.058 0.405", "O 0.485 3.667 0.575", "O 0.313 1.213 1.777", "O 2.027 1.637 -0.191", "F -2.368 0.702 2.335", "O 0.430 -1.880 -1.889", "O 2.507 -0.985 -0.449", "O -0.844 -2.284 0.340", "O 1.035 -1.446 1.843", "H -2.400 0.384 1.401", "H -2.735 2.353 -2.318", "H 1.118 4.136 1.141", "H -0.587 1.194 2.164", "H 2.263 0.676 -0.308", "H -1.476 -1.504 0.273", "H 1.301 -1.581 -1.509", "H -0.566 -0.724 -2.225", "H 0.617 -2.535 -2.581", "H 3.427 -1.274 -0.553", "H 2.206 -1.310 0.430", "H -0.117 -2.006 1.019", "H -0.373 -2.298 -0.559", "H 1.204 -1.835 2.715", "H 0.830 -0.491 1.985"], "saddle 1": ["O 0.876 -2.268 -1.293", "P 0.527 -0.767 -1.682", "O 1.935 -0.148 -1.334", "O 0.084 -1.122 -3.146", "O -0.641 -0.432 -0.693", "Si -1.172 -0.914 0.806", "O -1.810 -2.403 0.753", "O -2.352 0.145 1.149", "O 0.069 -0.752 1.845", "F 0.173 1.106 -2.337", "O -0.051 2.796 -0.467", "O -2.492 2.760 0.263", "O 2.025 -2.481 1.119", "O 1.215 1.824 1.547", "H 2.001 0.809 -1.506", "H -0.209 -0.340 -3.650", "H -1.249 -3.187 0.648", "H -2.943 -0.010 1.903", "H 0.837 -1.374 1.744", "H 1.394 -2.395 -0.450", "H -1.048 2.823 -0.194", "H 0.474 2.406 0.327", "H 0.026 2.138 -1.234", "H -3.108 2.855 -0.481", "H -2.574 1.825 0.558", "H 2.942 -2.170 1.192", "H 2.017 -3.366 1.519", "H 2.162 1.727 1.363", "H 0.891 0.915 1.730"], "intermediate 1": ["O -1.244 -0.814 -1.680", "P -1.672 0.560 -1.035", "O -2.681 0.544 0.220", "O -1.260 1.953 -1.708", "O -0.392 0.628 -0.015", "Si 0.702 1.643 0.628", "O 0.080 3.056 1.144", "O 1.163 0.791 1.964", "O 1.937 1.943 -0.381", "F -3.037 0.521 -2.064", "O 0.928 -2.009 -0.714", "O 2.972 -0.356 -1.417", "O -2.032 -1.485 2.113", "O 0.474 -1.745 1.823", "H -3.618 0.505 -0.044", "H -1.870 2.244 -2.408", "H -0.098 3.763 0.506", "H 1.902 1.098 2.511", "H 2.369 1.161 -0.806", "H 0.669 -1.929 0.838", "H -0.410 -1.221 -1.300", "H 1.067 -2.904 -1.061", "H 1.724 -1.477 -0.978", "H 3.111 -0.336 -2.378", "H 3.838 -0.585 -1.041", "H -2.549 -2.270 1.873", "H -2.322 -0.780 1.494", "H -0.559 -1.691 1.931", "H 0.809 -0.810 1.986"], "saddle 2": ["O -1.596 -0.965 -0.735", "P -1.935 0.551 -0.855", "O -3.161 1.142 -0.010", "O -1.168 1.436 -1.950", "O -0.891 1.049 0.329", "Si 0.448 1.935 0.542", "O 1.646 1.630 -0.518", "O 0.059 3.516 0.429", "O 0.899 1.505 2.073", "F -3.096 0.175 -2.116", "O 0.464 -1.873 -1.947", "O 2.305 -1.065 -0.439", "O -1.108 -1.936 1.419", "O 1.318 -1.221 2.074", "H -4.013 1.006 -0.460", "H -1.583 1.388 -2.828", "H 2.003 0.713 -0.549", "H 0.758 4.178 0.317", "H 1.636 1.982 2.485", "H -1.166 -2.902 1.326", "H -0.397 -1.501 -1.525", "H 0.566 -1.464 -2.826", "H 1.266 -1.560 -1.345", "H 3.194 -1.420 -0.601", "H 2.078 -1.260 0.508", "H -1.330 -1.437 0.378", "H -0.164 -1.718 1.706", "H 1.733 -1.629 2.851", "H 1.234 -0.257 2.268"], "intermediate 2": ["O -2.334 -1.588 0.506", "P -1.654 -0.267 1.122", "O -1.598 1.024 0.305", "O -1.070 -0.305 2.615", "O -0.110 -0.877 0.529", "Si 0.309 -2.104 -0.466", "O -0.226 -1.623 -1.949", "O 1.931 -2.207 -0.564", "O -0.260 -3.560 -0.005", "F -3.136 0.136 1.830", "O -0.538 1.024 -1.910", "O 0.065 2.870 1.468", "O 2.022 1.781 -1.678", "O 1.699 1.063 0.822", "H -0.982 1.057 -0.909", "H -0.146 -0.606 2.634", "H -0.079 -2.172 -2.735", "H 2.433 -2.618 0.156", "H -1.193 -3.586 0.264", "H -3.290 -1.645 0.677", "H -0.449 0.050 -2.118", "H 1.946 1.327 -0.121", "H 0.397 1.378 -1.865", "H -0.709 2.360 1.130", "H -0.090 2.989 2.418", "H 2.630 1.268 -2.236", "H 2.258 2.714 -1.817", "H 1.079 0.276 0.728", "H 1.094 1.841 1.173"], "saddle 3": ["O -2.317 -1.459 0.446", "P -1.848 -0.141 1.191", "O -1.595 1.089 0.380", "O -1.187 -0.340 2.610", "O 0.105 -0.867 0.582", "Si 0.423 -2.102 -0.400", "O -0.095 -1.609 -1.899", "O 2.024 -2.400 -0.575", "O -0.270 -3.518 0.049", "F -3.285 0.206 1.840", "O -0.541 0.945 -1.945", "O 0.134 2.897 1.575", "O 1.913 1.854 -1.758", "O 1.704 1.003 0.782", "H -0.960 1.053 -1.011", "H -0.273 -0.671 2.511", "H 0.018 -2.173 -2.679", "H 2.503 -2.833 0.148", "H -1.195 -3.455 0.335", "H -3.268 -1.654 0.539", "H -0.393 -0.053 -2.058", "H 1.911 1.302 -0.147", "H 0.380 1.360 -1.920", "H -0.651 2.417 1.229", "H -0.014 2.984 2.530", "H 2.535 1.421 -2.367", "H 2.060 2.809 -1.864", "H 1.016 0.167 0.689", "H 1.165 1.768 1.187"], "the products' complex": ["O -2.493 -0.763 1.073", "P -1.934 0.578 1.669", "O -2.057 1.745 0.745", "O -0.589 0.355 2.318", "O 0.822 -1.902 1.672", "Si 0.845 -2.115 0.062", "O 1.897 -1.140 -0.748", "O 1.324 -3.639 -0.258", "O -0.644 -1.730 -0.503", "F -2.981 0.797 2.829", "O -0.719 1.880 -1.409", "O -1.096 -0.344 -2.759", "O 1.714 1.551 -0.545", "O 1.336 1.886 1.970", "H -1.282 1.821 -0.544", "H 0.332 -1.116 2.016", "H 2.826 -1.412 -0.817", "H 0.978 -4.374 0.270", "H -0.769 -1.310 -1.394", "H -1.845 -1.208 0.443", "H -0.908 1.056 -1.964", "H 1.096 2.810 2.166", "H 0.253 1.814 -1.124", "H -1.982 -0.477 -3.135", "H -0.478 -0.448 -3.502", "H 2.448 2.016 -0.978", "H 1.871 0.577 -0.667", "H 1.544 1.818 0.967", "H 0.491 1.275 2.147"], "saddle 4": ["O -2.648 -1.161 1.758", "P -2.030 0.291 1.684", "O -2.249 1.179 0.484", "O -1.030 0.688 2.861", "O -0.387 -0.446 0.821", "Si -0.037 -1.771 -0.011", "O 1.539 -2.151 0.224", "O -1.052 -2.940 0.549", "O -0.335 -1.472 -1.605", "F -3.274 0.879 2.570", "O -1.371 0.985 -1.788", "O 3.355 -0.010 0.407", "O 0.692 2.666 -1.792", "O 1.303 1.491 0.487", "H -1.741 1.057 -0.759", "H -0.128 0.360 2.703", "H 1.906 -2.974 -0.136", "H -1.394 -3.644 -0.024", "H 0.118 -1.950 -2.317", "H -2.143 -1.910 1.350", "H -0.977 0.074 -1.883", "H 2.201 0.982 0.423", "H -0.616 1.637 -1.877", "H 3.903 0.069 -0.390", "H 2.869 -0.860 0.310", "H 1.332 2.587 -2.519", "H 0.470 3.611 -1.736", "H 0.589 0.764 0.591", "H 1.133 1.969 -0.383"]}, "run_times": ["search by a learned potential (OrbMol-v2) plus a model of solvation (29 atoms): 653 s on 32 vCPUs (AMD EPYC).", "convergence of saddles, with the descents to their ends, by B3LYP-D4 in C-PCM water, in PySCF, 4 runs (29 atoms): 742 to 960 s each on 16 vCPUs (AMD EPYC, Intel Xeon).", "relaxation of the lowest candidates by B3LYP-D4 in C-PCM water, in PySCF, 5 runs (29 atoms): 52 to 813 s each on 16 vCPUs (AMD EPYC).", "vibrations by B3LYP-D4 in C-PCM water, in PySCF, 8 runs (29 atoms): 630 to 1,415 s each on 32 vCPUs (AMD EPYC, Intel Xeon).", "def2-TZVPD single points in PySCF, in four functionals in SMD water, and in ωB97M-V also in C-PCM and a vacuum, 9 runs (29 atoms): 673 to 1,047 s each on 8 vCPUs (AMD EPYC).", "search by a learned potential (OrbMol-v2) plus a model of solvation, 2 runs (14 to 15 atoms): 189 to 392 s each on 16 vCPUs (AMD EPYC).", "relaxation of the lowest candidates by B3LYP-D4 in C-PCM water, in PySCF (14 atoms): 173 s on 8 vCPUs (Intel Xeon).", "vibrations by B3LYP-D4 in C-PCM water, in PySCF (14 atoms): 196 s on 16 vCPUs (AMD EPYC).", "relaxation of the lowest candidates by B3LYP-D4 in C-PCM water, in PySCF, 4 runs (2 to 15 atoms): 12 to 165 s each on 4 vCPUs (AMD EPYC, Intel Xeon).", "vibrations by B3LYP-D4 in C-PCM water, in PySCF, 4 runs (2 to 15 atoms): 7 to 311 s each on 4 vCPUs (AMD EPYC).", "search by a learned potential (OrbMol-v2) plus a model of solvation, 3 runs (2 to 9 atoms): 11 to 208 s each on 4 vCPUs (AMD EPYC).", "ωB97M-V/def2-QZVPPD single point in SMD water, in PySCF, 8 runs (29 atoms): 336 to 472 s each on 16 vCPUs (AMD EPYC, Intel Xeon).", "def2-TZVPD single points in PySCF, in four functionals in SMD water, and in ωB97M-V also in C-PCM and a vacuum, 5 runs (2 to 15 atoms): 11 to 249 s each on 4 vCPUs (AMD EPYC, Intel Xeon).", "ωB97M-V/def2-QZVPPD single point in SMD water, in PySCF, 2 runs (14 to 15 atoms): 108 to 172 s each on 4 vCPUs (AMD EPYC, Intel Xeon)."]}